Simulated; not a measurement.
{"material": "I4/mmm MoSi₂(110) on Pm-3m HoTl(111)", "family": "joints between two conductors", "design": {"substrate": "HoTl", "film": "MoSi2", "fit": 1}, "method": "One abrupt interface between two stoichiometric slabs in vacuum, at 0 K, with the film strained to the substrate. Indices are on the axes of each space group's standard setting. Each crystal was relaxed beforehand in r²SCAN+rVV10 in VASP. The learned potential PET-MAD ranked its faces and endings, and with D3 chose the arrangement, and but for magnetic metals and some other magnets set the film's thinning and inner displacements and each slab's far face, which DFT holds as they are. r²SCAN+rVV10 in our DFT code (PAW, 480 eV, dipole correction) relaxed up to 6 Å on each side of the interface, and the same atoms of each slab alone, for up to three pairs of endings. The values are those of the pair with the highest work of separation less the cost of its two cuts, which is the potential's less what the bare slabs gain in DFT.", "check_against_measurements": {"summary": "The works were compared with published values for 30 pairs. The 6 pairs of solid elements, whose values rest on estimated surface energies, were 0.27 J/m² off (root mean square), but the 24 of a metal on a carbide, nitride or boride, mostly measured as liquid drops and then raised by 28% (the median by which the solid metals' calculated surface energies exceed their liquids' measured surface tensions), were 1.3 J/m² too high on average, and their differences hardly beat predicting none (1.15 against 1.26 J/m²). The work functions of 41 faces, nearly all of elements, were 0.31 eV off, and 0.11 eV too low on average. Works between other compounds, and the distance, are unchecked. About a fifth of the library was added after this comparison: most of its magnets, ordered alloys and semimetals, every crystal of over 24 atoms, and those with Pr, Nd or a noble gas.", "properties": {"work of separation": {"bar": "missed, with an error in a change of 1.18 J/m², against a bar of 0.45 and 1.44 for predicting no change", "least_change_taken_as_resolved": "1.45 J/m²"}, "contact potential": {"bar": "missed, with an error in a change of 0.41 eV, against a bar of 0.30 and 0.82 for predicting no change", "least_change_taken_as_resolved": "0.45 eV"}}}, "known_limit": "Where our DFT code holds a lanthanide's 4f shell in the core, it uses pslibrary's PAW files with an added f projector. That projector was set by agreement with VASP, so a repeat in VASP isn't wholly independent.", "warnings": ["The 4f electrons of Ho are held in the core, as for a trivalent atom, by pslibrary's PAW files with an added f projector that was set by agreement with VASP.", "Nothing tests how far the two crystals would react in time, or whether this interface could be grown. Other faces, endings or oxygen contents can give very different values."], "caution": "Some of these results are doubtful; see the notes after them.", "substrate": {"formula": "HoTl", "space_group": "Pm-3m", "lattice_lengths_A": [3.731, 3.731, 3.731], "face": "(111)", "cells_in_the_ending": 1, "outer_planes_before_relaxing": "Ho, Tl at 1.1 Å, Ho at 2.2 Å", "on_the_relaxed_bare_face": "each element's outermost atom lies at a depth of 0.0 Å for Ho and 0.5 Å for Tl", "bare_work_function_eV": 2.94}, "film": {"formula": "MoSi2", "space_group": "I4/mmm", "lattice_lengths_A": [3.198, 3.198, 7.817], "face": "(110)", "cells_in_the_ending": 1, "outer_planes_before_relaxing": "MoSi₂, MoSi₂ at 2.3 Å", "on_the_relaxed_bare_face": "each element's outermost atom lies at a depth of 0.0 Å for Si and 0.1 Å for Mo", "note": "The lattice lengths are the unstrained crystal's, and the bare levels the strained film's.", "bare_work_function_eV": 4.19}, "fit": "4 cells of MoSi₂(110) on 3 of HoTl(111), with [1-1-1] along [1-21], in 72.3 Å² and 108 atoms; the film is strained by +1.2% and +1.0% in the plane and −0.2% along its normal", "values": {"work_of_separation_J_per_m2": 2.36, "shortest_distance_across_A": 2.54, "contact_potential_eV": 1.26}, "standard_errors": {"work_of_separation_J_per_m2": 0.03, "contact_potential_eV": 0.62, "shortest_distance_across_A": 0.07}, "definitions": {"work_of_separation_J_per_m2": "The energy to part the interface into two relaxed slabs, with the film still strained.", "shortest_distance_across_A": "The shortest distance between an atom of the substrate and one of the film.", "contact_potential_eV": "The film's work function less the substrate's, on the bare faces that join.", "standard_errors": "Rough allowances for tied endings, a field in a slab, charge in r²SCAN's bands or a semimetal's gap on the k-mesh. They aren't statistical, and leave out the method's own error."}, "search": ["the learned potential PET-MAD, with D3's dispersion, relaxed 32 placings of 2 pairs of endings, and has a work of separation of 2.24 J/m² for this one", "HoTl ends, before relaxing and in one cell of its face, in Ho, Tl at 1.1 Å, Ho at 2.2 Å", "MoSi₂ ends, before relaxing and in one cell of its face, in MoSi₂, MoSi₂ at 2.3 Å", "the potential has no spin, and was given Y in place of Ho"], "other_endings": ["in the same DFT with HoTl ending in Tl, Ho at 1.1 Å, Tl at 2.2 Å, which ranks 0.04 J/m² behind: contact potential +0.01 eV and work of separation 2.30 J/m², with a bare work function of 4.18 eV for HoTl and Si–Ho nearest across (its joined cell's furthest atom, of Ho, moved 1.36 Å; less sure, for a rearranged joined cell)", "another pair of endings ties with the first, in this ranking or in the potential's alone, so its values could have come first"], "bonding": "shortest distance across 2.54 Å (Si–Ho, the film's atom first); contacts within 1.17 times their covalent radii and 0.7 Å of both atoms' shortest: Si–Ho 12.4 per nm² at 2.54–3.29 Å, Si–Tl 2.8 per nm² at 2.77 Å, Mo–Ho 4.1 per nm² at 2.84–3.70 Å, Mo–Tl 4.1 per nm² at 3.05–3.16 Å", "structure": {"cell_A": [[0.0, 9.139, 0.0], [-7.915, -4.57, 0.0], [0.0, 0.0, 38.4]], "symbols": "Tl Ho Tl Ho Tl Ho Tl Ho Tl Ho Tl Ho Tl Ho Tl Ho Tl Ho Tl Ho Tl Ho Tl Ho Tl Ho Tl Ho Tl Ho Tl Ho Tl Ho Tl Ho Mo Si Si Mo Si Si Mo Si Si Mo Si Si Mo Si Si Mo Si Si Mo Si Si Mo Si Si Mo Si Si Mo Si Si Mo Si Si Mo Si Si Mo Si Si Mo Si Si Mo Si Si Mo Si Si Mo Si Si Mo Si Si Mo Si Si Mo Si Si Mo Si Si Mo Si Si Mo Si Si Mo Si Si", "substrate_atoms": 36, "positions_from_the_learned_potential_A": [[-5.28, 3.05, 6.56], [-2.64, 1.52, 7.52], [-0.0, 0.0, 8.4], [-5.28, 3.04, 9.76], [-2.64, 1.53, 10.82], [0.0, 9.14, 11.94], [-5.28, 3.05, 13.02], [-2.61, 1.54, 14.13], [-7.9, 4.49, 15.2], [-5.11, 2.95, 16.44], [-2.87, 1.4, 18.04], [-5.8, -0.3, 18.16], [-7.91, -1.52, 6.56], [-5.28, -3.05, 7.52], [-2.64, 4.57, 8.4], [-0.0, 3.04, 9.76], [-5.28, -3.04, 10.82], [-2.64, 4.57, 11.94], [0.0, 3.05, 13.02], [-5.31, -3.02, 14.26], [-2.7, 4.63, 15.19], [-0.12, 2.99, 16.08], [-4.9, 5.93, 17.56], [-7.74, -4.16, 18.32], [-2.64, -1.52, 6.56], [-0.0, 6.09, 7.52], [-5.28, 0.0, 8.4], [-2.64, 7.61, 9.76], [-7.91, 1.53, 10.82], [-5.28, -0.0, 11.94], [-2.64, 7.62, 13.02], [-0.0, 6.06, 14.23], [-5.2, 0.06, 15.12], [-2.64, -1.32, 16.45], [-7.87, 1.94, 17.58], [-2.22, 4.53, 18.32], [-6.51, 3.88, 31.75], [-7.85, -2.95, 31.84], [-5.19, 1.58, 31.84], [-0.58, 7.31, 29.58], [-5.87, 2.75, 29.62], [-7.17, -4.13, 29.62], [-6.52, 3.88, 27.37], [-7.85, -2.96, 27.37], [-5.2, 1.58, 27.37], [-0.58, 7.31, 25.13], [-5.86, 2.75, 25.15], [-7.17, -4.13, 25.14], [-6.51, 3.87, 22.92], [-7.86, -2.92, 22.91], [-5.19, 1.59, 22.86], [-0.58, 7.31, 20.69], [-5.88, 2.77, 20.55], [-7.14, -4.11, 20.89], [-6.51, -0.69, 31.75], [-7.85, 1.62, 31.84], [-5.19, -2.99, 31.84], [-0.58, 2.74, 29.58], [-5.87, -1.82, 29.62], [-7.17, 0.44, 29.62], [-6.52, -0.69, 27.37], [-7.85, 1.61, 27.37], [-5.2, -2.99, 27.37], [-0.58, 2.74, 25.13], [-5.87, -1.81, 25.13], [-7.17, 0.44, 25.13], [-6.52, -0.69, 22.89], [-7.84, 1.61, 22.88], [-5.19, -2.98, 22.88], [-0.57, 2.75, 20.65], [-5.85, -1.82, 20.64], [-7.16, 0.46, 20.63], [-2.56, 6.17, 31.75], [-3.89, -0.67, 31.84], [-1.23, 3.86, 31.84], [-4.54, 5.02, 29.58], [-1.91, 5.04, 29.62], [-3.21, -1.84, 29.62], [-2.56, 6.17, 27.37], [-3.89, -0.67, 27.37], [-1.24, 3.87, 27.37], [-4.54, 5.02, 25.13], [-1.92, 5.04, 25.14], [-3.22, -1.84, 25.15], [-2.57, 6.18, 22.92], [-3.88, -0.67, 22.86], [-1.22, 3.84, 22.9], [-4.54, 5.03, 20.68], [-1.88, 5.06, 20.89], [-3.2, 7.28, 20.55], [-2.56, 1.6, 31.75], [-3.89, 3.9, 31.84], [-1.23, -0.71, 31.84], [-4.54, 0.45, 29.58], [-1.91, 0.47, 29.62], [-3.21, 2.73, 29.62], [-2.56, 1.6, 27.37], [-3.89, 3.9, 27.37], [-1.24, -0.7, 27.37], [-4.54, 0.46, 25.12], [-1.92, 0.47, 25.13], [-3.21, 2.72, 25.13], [-2.55, 1.6, 22.87], [-3.89, 3.9, 22.87], [-1.23, -0.7, 22.87], [-4.53, 0.46, 20.71], [-1.93, 0.42, 20.61], [-3.27, 2.74, 20.61]], "relaxed_positions_A": [[-5.28, 3.05, 6.56], [-2.64, 1.52, 7.52], [-0.0, 0.0, 8.4], [-5.28, 3.04, 9.76], [-2.64, 1.53, 10.82], [0.0, 9.14, 11.94], [-5.28, 3.05, 13.02], [-2.67, 1.5, 14.21], [-7.91, 4.53, 15.12], [-4.81, 2.87, 17.29], [-2.14, 1.85, 17.9], [-5.95, -0.36, 17.96], [-7.91, -1.52, 6.56], [-5.28, -3.05, 7.52], [-2.64, 4.57, 8.4], [-0.0, 3.04, 9.76], [-5.28, -3.04, 10.82], [-2.64, 4.57, 11.94], [0.0, 3.05, 13.02], [-5.24, -3.05, 14.31], [-2.68, 4.6, 15.1], [-0.04, 3.05, 15.92], [-4.71, 6.0, 17.37], [-7.42, -4.07, 18.14], [-2.64, -1.52, 6.56], [-0.0, 6.09, 7.52], [-5.28, 0.0, 8.4], [-2.64, 7.61, 9.76], [-7.91, 1.53, 10.82], [-5.28, 0.0, 11.94], [-2.64, 7.62, 13.02], [0.01, 6.15, 14.29], [-5.12, 0.09, 15.09], [-2.58, -0.98, 17.34], [-7.74, 2.1, 17.35], [-1.98, 4.81, 18.13], [-6.59, 3.85, 31.48], [-7.92, -2.98, 31.56], [-5.26, 1.55, 31.56], [-0.65, 7.28, 29.3], [-5.94, 2.72, 29.34], [-7.24, -4.16, 29.34], [-6.59, 3.85, 27.09], [-7.92, -2.99, 27.09], [-5.27, 1.55, 27.09], [-0.66, 7.28, 24.84], [-5.93, 2.71, 24.86], [-7.24, -4.17, 24.84], [-6.59, 3.83, 22.64], [-7.93, -2.96, 22.64], [-5.27, 1.56, 22.52], [-0.69, 7.26, 20.33], [-6.01, 2.7, 20.09], [-7.25, -4.16, 20.67], [-6.59, -0.72, 31.48], [-7.92, 1.59, 31.56], [-5.26, -3.02, 31.56], [-0.65, 2.71, 29.3], [-5.94, -1.85, 29.34], [-7.24, 0.41, 29.34], [-6.59, -0.72, 27.09], [-7.92, 1.58, 27.09], [-5.27, -3.02, 27.09], [-0.66, 2.71, 24.84], [-5.93, -1.85, 24.84], [-7.24, 0.42, 24.84], [-6.59, -0.72, 22.59], [-7.92, 1.59, 22.56], [-5.25, -3.02, 22.57], [-0.62, 2.73, 20.39], [-5.95, -1.89, 20.36], [-7.3, 0.42, 20.35], [-2.63, 6.14, 31.48], [-3.96, -0.7, 31.56], [-1.3, 3.83, 31.56], [-4.61, 4.99, 29.3], [-1.98, 5.01, 29.34], [-3.29, -1.87, 29.34], [-2.64, 6.13, 27.09], [-3.96, -0.7, 27.09], [-1.31, 3.83, 27.09], [-4.61, 4.99, 24.84], [-1.99, 5.01, 24.84], [-3.3, -1.86, 24.86], [-2.65, 6.15, 22.63], [-3.96, -0.71, 22.52], [-1.29, 3.81, 22.63], [-4.65, 4.98, 20.33], [-1.99, 4.99, 20.66], [-3.34, 7.21, 20.1], [-2.63, 1.57, 31.48], [-3.96, 3.87, 31.56], [-1.3, -0.74, 31.56], [-4.61, 0.42, 29.3], [-1.98, 0.44, 29.34], [-3.29, 2.7, 29.34], [-2.64, 1.56, 27.09], [-3.96, 3.87, 27.09], [-1.31, -0.74, 27.09], [-4.61, 0.43, 24.82], [-1.99, 0.43, 24.82], [-3.29, 2.69, 24.82], [-2.63, 1.56, 22.53], [-3.98, 3.85, 22.55], [-1.33, -0.74, 22.54], [-4.61, 0.43, 20.33], [-1.95, 0.37, 20.23], [-3.34, 2.75, 20.23]], "largest_force_eV_per_A": 0.067}, "notes_on_the_results": {"warnings": ["The joined cell has rearranged, moving an atom of Ho in HoTl by 1.2 Å, and another search could end elsewhere."]}, "run_times": ["structure search with the learned potential PET-MAD and D3 (108 atoms): 150 s on 16 vCPUs (AMD EPYC).", "r²SCAN+rVV10 relaxation of a slab in our DFT code, 5 runs (36 to 108 atoms): 27 to 361 s each on 16 vCPUs (AMD EPYC, Intel Xeon).", "r²SCAN+rVV10 single point of a slab in our DFT code, 5 runs (36 to 108 atoms): 16 to 511 s each on 16 vCPUs (AMD EPYC, Intel Xeon)."]}